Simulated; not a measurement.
{"formula": "MgWO4", "space_group": "P2/c", "property": "the volume at which its energy is least, and the bulk modulus", "method": {"name": "AFQMC on the volume, starting from the crystal as relaxed in r²SCAN", "program": "Our DFT code; VASP 6.6.1", "by_quantity": ["bulk modulus: AFQMC, under hydrostatic pressure; in a supercell of 12 atoms, carried to the infinite crystal by the RPA", "volume: AFQMC; in a supercell of 12 atoms, carried to the infinite crystal by the RPA"], "in_general": "Auxiliary-field quantum Monte Carlo (AFQMC), without a constraint, in a supercell of up to 168 electrons, carried to the infinite crystal by Hartree–Fock and the random-phase approximation (RPA). It takes three volumes, without vibrations. For twelve simple crystals its volumes lay 0.9% above the measurements in Goldzak et al. (2022) on average, and r²SCAN's 1.2%. Its bulk moduli missed by 2% (at most 8%), and r²SCAN's by 3%. Our DFT code does the random walk, with harder atomic datasets than a ground state's, at their own cutoff. VASP gives Hartree–Fock and the RPA. Our own scripts choose the supercells, extrapolate in the basis and the k-mesh, and add the parts.", "caveats": ["Our DFT code calculated the energy by auxiliary-field quantum Monte Carlo (AFQMC) at 9.89, 10.93 and 12.08 Å³ per atom, in a supercell of 12 atoms at one k-point, with a basis made from PBEsol's orbitals. VASP carried it to the infinite crystal by the random-phase approximation (RPA) on Hartree–Fock orbitals. The cell's shape changes as it does under a slight pressure in r²SCAN. At each volume, r²SCAN relaxed the atoms.", "The errors are judged from the walk's noise, and from our tests on other crystals against measurements and in larger supercells."]}, "notes": ["Our DFT code calculated the energy by auxiliary-field quantum Monte Carlo (AFQMC) at 9.89, 10.93 and 12.08 Å³ per atom, in a supercell of 12 atoms at one k-point, with a basis made from PBEsol's orbitals. VASP carried it to the infinite crystal by the random-phase approximation (RPA) on Hartree–Fock orbitals. The cell's shape changes as it does under a slight pressure in r²SCAN. At each volume, r²SCAN relaxed the atoms.", "The errors are judged from the walk's noise, and from our tests on other crystals against measurements and in larger supercells. The curve's shape is r²SCAN's: the volume takes only its slope from AFQMC, and the bulk modulus its curvature too."], "caution": "Some of these results are doubtful; see the notes after them.", "structure": {"cell": {"a": 4.685, "b": 5.687, "c": 4.923, "beta": 90.5}, "sites": [["Mg", "2e", 0, 0.1712, 0.25], ["W", "2f", 0.5, 0.6827, 0.25], ["O", "4g", 0.243, 0.1229, 0.5995], ["O", "4g", 0.284, 0.3925, 0.0634]], "relaxed_in": "r²SCAN", "starting_structure": "a measured one from the Crystallography Open Database"}, "values": {"volume_by_AFQMC_in_Å³_per_atom": 10.92, "correction_by_AFQMC_to_the_volume_in_%": -0.1, "bulk_modulus_by_AFQMC_in_GPa": 142}, "notes_on_the_results": {"notes": ["Volume by AFQMC: 10.92 ± 0.27 Å³ per atom, with the atoms at rest, which is 0.1% smaller than r²SCAN's 10.93. The difference is no more than the error, so it doesn't settle which volume is the larger.", "Bulk modulus by AFQMC: 142 ± 18 GPa, at that volume. On the same path r²SCAN gives 145 GPa, at its own volume.", "From the smallest volume to the largest, AFQMC's energy changes by −8 meV per atom, and r²SCAN's by −11. Of AFQMC's, Hartree–Fock gives 2, the RPA's correlation 32 and the walk −43.", "Found in the same way, and set against r²SCAN's, the volume with Hartree–Fock alone is about 1% smaller, and with the RPA on Hartree–Fock orbitals it is about 2% smaller.", "VASP's atomic dataset for W has the 4f shell in the core. In our tests of the RPA that made two programs' exact exchange differ more than usual, and the errors allow for it.", "No volume for a crystal with W was among our tests of AFQMC, so the error may be larger."], "on_the_method": {"caveats": ["No volume for a crystal with W was among our tests of AFQMC, so the error may be larger.", "VASP's atomic dataset for W has the 4f shell in the core. In our tests of the RPA that made two programs' exact exchange differ more than usual, and the errors allow for it."], "uncertainty_of_the_calculation": {"bulk modulus": "18 GPa", "volume": "0.27 Å³ per atom"}}}, "run_times": {"this_calculation": ["Our DFT code, PBEsol ground state (12 atoms, 3×3×3 k-mesh): 3 s on 4 vCPUs (Intel Xeon).", "Our DFT code, r²SCAN relaxation in a fixed cell, 7 runs (12 atoms, 300 k-points): from 16 s (2 steps) to 86 s (7 steps) on 16 vCPUs, summing to 5.2 min.", "Our DFT code, free-projection AFQMC energy with its PBEsol orbitals, 3 runs (12 atoms, 1 k-point, 64 correlated electrons, 208 orbitals): from 5.9 min to 11 min (both of those: statistical error of 1.3 meV per atom) on 32 vCPUs, summing to 24 min."]}}